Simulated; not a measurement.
{"material": "amorphous Be₀.₇Ta₀.₃O₁.₄₅ on 4H-SiC", "family": "amorphous insulators on GaN and silicon carbide", "design": {"channel": "4H-SiC", "host": "Be", "guest": "Ta", "share": 0.3, "nitrogen": 0}, "what": "one periodic stack of amorphous Be₀.₇Ta₀.₃O₁.₄₅ and 4H-SiC(0001), with two interfaces", "formula": "Be33Ta14C120H24O80Si120", "method": "Quenched from the melt with the learned potential PET-MAD, and partly relaxed in r²SCAN with the channel's inner planes held. The barriers use this stack's line-up, HSE06 edges for the channel, and dielectric-dependent PBE0 edges for the vibrating glass. The channel is two mirrored halves, whose backs are capped with hydrogen and face each other across a gap.", "check_against_measurements": {"summary": "Barriers for holes were compared with 18 photoemission values from three groups, mostly of simple oxides on GaN. A change of insulator within one group's values was 0.63 eV off, against 1.03 eV for predicting no change, but among the metal oxides alone it was hardly better than predicting no change. Barriers for electrons failed the same check (1.6 eV off, no better than no change), and oxynitrides, the interface's own dipole and the other properties are unchecked.", "properties": {"barrier for holes": {"bar": "missed, with an error in a change of 0.63 eV, where 0.5 was allowed and predicting no change gives 1.03", "least_change_taken_as_resolved": "0.65 eV"}}, "failed": {"barrier for electrons": "an error in a change of 1.63 eV, against a bar of 0.50 and 1.60 for predicting no change"}}, "known_limit": "Against 12 measured cases on GaN and SiC, ten of this method's conduction edges were within about 0.8 eV, as often high as low. MgO's was about 3 eV too low, and that of an oxide of Al and Ti 1.5 eV too high. So a change in the barrier for electrons between insulators was no better than predicting none.", "caveats": ["By our own rule, a cell is partly crystallised if its cations' strongest Bragg peak is over half a perfect crystal's. Glassy ones have 0.15 to 0.4 of it, and some lie between.", "The hybrid's gaps of these glasses can miss those of real films by about 2 eV either way. Silica's is 9.9 eV against a measured 8.9 (Afanas'ev and Stesmans, 2000), and MgO's barriers on GaN are 2.3 eV for holes and 0.1 for electrons, against a measured 1.2 and 2.8 (Supardan and colleagues, 2019)."], "quench_ps": 14.7, "partly_crystallised": false, "strongest_bragg_peak_of_the_cations": 0.171, "barriers_ev": {"electrons": 0.735, "holes": 2.632}, "r2scan_gap_at_one_k_point_ev": 2.605, "largest_force_left_ev_angstrom": 0.329, "structure_from_learned_potential": {"lattice_angstrom": [[9.228, 5.328, 0.0], [-9.228, 5.328, 0.0], [0.0, 0.0, 44.326]], "sites_fractional": [["Si", 0.9963, 0.4956, 0.62], ["Si", 0.17, 0.843, 0.6185], ["Si", 0.9984, 0.0013, 0.6168], ["Si", 0.1693, 0.3382, 0.6176], ["Si", 0.3371, 0.6683, 0.6174], ["Si", 0.3351, 0.1681, 0.6167], ["Si", 0.4996, 0.4984, 0.6189], ["Si", 0.6661, 0.8386, 0.6184], ["Si", 0.4976, 0.9987, 0.618], ["Si", 0.663, 0.3343, 0.6199], ["Si", 0.8427, 0.6724, 0.6193], ["Si", 0.8377, 0.1667, 0.6195], ["C", 0.1655, 0.6683, 0.6065], ["C", 0.3353, 0.002, 0.6027], ["C", 0.167, 0.1691, 0.6042], ["C", 0.3367, 0.5024, 0.6033], ["C", 0.5003, 0.8354, 0.6031], ["C", 0.5007, 0.3355, 0.6034], ["C", 0.6698, 0.669, 0.6068], ["C", 0.8327, 0.0005, 0.6032], ["C", 0.668, 0.1681, 0.6062], ["C", 0.8326, 0.5005, 0.6053], ["C", 0.0027, 0.837, 0.6032], ["C", 0.001, 0.3353, 0.6042], ["Si", 0.166, 0.6668, 0.5624], ["Si", 0.3336, 1.0, 0.5609], ["Si", 0.1666, 0.1672, 0.5614], ["Si", 0.3341, 0.5003, 0.5612], ["Si", 0.5001, 0.8339, 0.5611], ["Si", 0.5003, 0.3339, 0.5613], ["Si", 0.6673, 0.667, 0.5624], ["Si", 0.8328, 1.0, 0.5612], ["Si", 0.6669, 0.1671, 0.5624], ["Si", 0.833, 0.4998, 0.5622], ["Si", 0.0004, 0.8337, 0.5612], ["Si", 0.9999, 0.3339, 0.5617], ["C", 0.1667, 0.5, 0.5474], ["C", 0.3333, 0.8333, 0.5474], ["C", 0.1667, 1.0, 0.5474], ["C", 0.3333, 0.3333, 0.5474], ["C", 0.5, 0.6667, 0.5474], ["C", 0.5, 0.1667, 0.5474], ["C", 0.6667, 0.5, 0.5474], ["C", 0.8333, 0.8333, 0.5474], ["C", 0.6667, 1.0, 0.5474], ["C", 0.8333, 0.3333, 0.5474], ["C", 0.0, 0.6667, 0.5474], ["C", 0.0, 0.1667, 0.5474], ["Si", 0.1667, 0.5, 0.5046], ["Si", 0.3333, 0.8333, 0.5046], ["Si", 0.1667, 1.0, 0.5046], ["Si", 0.3333, 0.3333, 0.5046], ["Si", 0.5, 0.6667, 0.5046], ["Si", 0.5, 0.1667, 0.5046], ["Si", 0.6667, 0.5, 0.5046], ["Si", 0.8333, 0.8333, 0.5046], ["Si", 0.6667, 1.0, 0.5046], ["Si", 0.8333, 0.3333, 0.5046], ["Si", 0.0, 0.6667, 0.5046], ["Si", 0.0, 0.1667, 0.5046], ["C", 0.1667, 0.6667, 0.4904], ["C", 0.3333, 0.0, 0.4904], ["C", 0.1667, 0.1667, 0.4904], ["C", 0.3333, 0.5, 0.4904], ["C", 0.5, 0.8333, 0.4904], ["C", 0.5, 0.3333, 0.4904], ["C", 0.6667, 0.6667, 0.4904], ["C", 0.8333, 0.0, 0.4904], ["C", 0.6667, 0.1667, 0.4904], ["C", 0.8333, 0.5, 0.4904], ["C", 0.0, 0.8333, 0.4904], ["C", 0.0, 0.3333, 0.4904], ["Si", 0.1667, 0.6667, 0.4478], ["Si", 0.3333, 0.0, 0.4478], ["Si", 0.1667, 0.1667, 0.4478], ["Si", 0.3333, 0.5, 0.4478], ["Si", 0.5, 0.8333, 0.4478], ["Si", 0.5, 0.3333, 0.4478], ["Si", 0.6667, 0.6667, 0.4478], ["Si", 0.8333, 0.0, 0.4478], ["Si", 0.6667, 0.1667, 0.4478], ["Si", 0.8333, 0.5, 0.4478], ["Si", 0.0, 0.8333, 0.4478], ["Si", 0.0, 0.3333, 0.4478], ["C", 1.0, 0.5, 0.4338], ["C", 0.1667, 0.8333, 0.4338], ["C", 0.0, 0.0, 0.4338], ["C", 0.1667, 0.3333, 0.4338], ["C", 0.3333, 0.6667, 0.4338], ["C", 0.3333, 0.1667, 0.4338], ["C", 0.5, 0.5, 0.4338], ["C", 0.6667, 0.8333, 0.4338], ["C", 0.5, 1.0, 0.4338], ["C", 0.6667, 0.3333, 0.4338], ["C", 0.8333, 0.6667, 0.4338], ["C", 0.8333, 0.1667, 0.4338], ["Si", 1.0, 0.5, 0.391], ["Si", 0.1667, 0.8333, 0.391], ["Si", 0.0, 0.0, 0.391], ["Si", 0.1667, 0.3333, 0.391], ["Si", 0.3333, 0.6667, 0.391], ["Si", 0.3333, 0.1667, 0.391], ["Si", 0.5, 0.5, 0.391], ["Si", 0.6667, 0.8333, 0.391], ["Si", 0.5, 1.0, 0.391], ["Si", 0.6667, 0.3333, 0.391], ["Si", 0.8333, 0.6667, 0.391], ["Si", 0.8333, 0.1667, 0.391], ["C", 0.1667, 0.6667, 0.3768], ["C", 0.3333, 0.0, 0.3768], ["C", 0.1667, 0.1667, 0.3768], ["C", 0.3333, 0.5, 0.3768], ["C", 0.5, 0.8333, 0.3768], ["C", 0.5, 0.3333, 0.3768], ["C", 0.6667, 0.6667, 0.3768], ["C", 0.8333, 0.0, 0.3768], ["C", 0.6667, 0.1667, 0.3768], ["C", 0.8333, 0.5, 0.3768], ["C", 0.0, 0.8333, 0.3768], ["C", 0.0, 0.3333, 0.3768], ["H", 0.1667, 0.6667, 0.3527], ["H", 0.3333, 0.0, 0.3527], ["H", 0.1667, 0.1667, 0.3527], ["H", 0.3333, 0.5, 0.3527], ["H", 0.5, 0.8333, 0.3527], ["H", 0.5, 0.3333, 0.3527], ["H", 0.6667, 0.6667, 0.3527], ["H", 0.8333, 0.0, 0.3527], ["H", 0.6667, 0.1667, 0.3527], ["H", 0.8333, 0.5, 0.3527], ["H", 0.0, 0.8333, 0.3527], ["H", 0.0, 0.3333, 0.3527], ["Si", 0.0033, 0.5045, 0.0014], ["Si", 0.167, 0.8303, 0.9994], ["Si", 0.0031, 0.0059, 0.9982], ["Si", 0.1686, 0.342, 0.9995], ["Si", 0.3327, 0.6683, 0.0025], ["Si", 0.3314, 0.1682, 0.9998], ["Si", 0.4972, 0.5045, 0.0018], ["Si", 0.6664, 0.8339, 0.9992], ["Si", 0.4943, 0.9946, 0.9999], ["Si", 0.6676, 0.3375, 0.9976], ["Si", 0.8284, 0.665, 0.0008], ["Si", 0.8337, 0.1747, 0.9971], ["C", 0.1668, 0.6675, 0.0161], ["C", 0.3315, 0.0015, 0.014], ["C", 0.1667, 0.1721, 0.0136], ["C", 0.3316, 0.5014, 0.0158], ["C", 0.5012, 0.8342, 0.0151], ["C", 0.5009, 0.336, 0.0128], ["C", 0.6661, 0.6684, 0.0155], ["C", 0.8345, 0.0056, 0.0116], ["C", 0.664, 0.1677, 0.0119], ["C", 0.833, 0.5005, 0.0139], ["C", 0.9989, 0.8349, 0.0122], ["C", 0.9998, 0.3348, 0.0138], ["Si", 0.1666, 0.6669, 0.0576], ["Si", 0.333, 0.0002, 0.0565], ["Si", 0.1664, 0.1677, 0.0564], ["Si", 0.3326, 0.4999, 0.0576], ["Si", 0.5005, 0.8336, 0.0571], ["Si", 0.5006, 0.3335, 0.0562], ["Si", 0.6666, 0.6672, 0.0573], ["Si", 0.8337, 0.0015, 0.0556], ["Si", 0.6663, 0.1669, 0.0557], ["Si", 0.8329, 0.4998, 0.0567], ["Si", 0.9998, 0.8339, 0.056], ["Si", 1.0, 0.333, 0.0565], ["C", 0.1667, 0.5, 0.0709], ["C", 0.3333, 0.8333, 0.0709], ["C", 0.1667, 1.0, 0.0709], ["C", 0.3333, 0.3333, 0.0709], ["C", 0.5, 0.6667, 0.0709], ["C", 0.5, 0.1667, 0.0709], ["C", 0.6667, 0.5, 0.0709], ["C", 0.8333, 0.8333, 0.0709], ["C", 0.6667, 1.0, 0.0709], ["C", 0.8333, 0.3333, 0.0709], ["C", 0.0, 0.6667, 0.0709], ["C", 0.0, 0.1667, 0.0709], ["Si", 0.1667, 0.5, 0.1136], ["Si", 0.3333, 0.8333, 0.1136], ["Si", 0.1667, 1.0, 0.1136], ["Si", 0.3333, 0.3333, 0.1136], ["Si", 0.5, 0.6667, 0.1136], ["Si", 0.5, 0.1667, 0.1136], ["Si", 0.6667, 0.5, 0.1136], ["Si", 0.8333, 0.8333, 0.1136], ["Si", 0.6667, 1.0, 0.1136], ["Si", 0.8333, 0.3333, 0.1136], ["Si", 0.0, 0.6667, 0.1136], ["Si", 0.0, 0.1667, 0.1136], ["C", 0.1667, 0.6667, 0.1278], ["C", 0.3333, 0.0, 0.1278], ["C", 0.1667, 0.1667, 0.1278], ["C", 0.3333, 0.5, 0.1278], ["C", 0.5, 0.8333, 0.1278], ["C", 0.5, 0.3333, 0.1278], ["C", 0.6667, 0.6667, 0.1278], ["C", 0.8333, 0.0, 0.1278], ["C", 0.6667, 0.1667, 0.1278], ["C", 0.8333, 0.5, 0.1278], ["C", 0.0, 0.8333, 0.1278], ["C", 0.0, 0.3333, 0.1278], ["Si", 0.1667, 0.6667, 0.1704], ["Si", 0.3333, 0.0, 0.1704], ["Si", 0.1667, 0.1667, 0.1704], ["Si", 0.3333, 0.5, 0.1704], ["Si", 0.5, 0.8333, 0.1704], ["Si", 0.5, 0.3333, 0.1704], ["Si", 0.6667, 0.6667, 0.1704], ["Si", 0.8333, 0.0, 0.1704], ["Si", 0.6667, 0.1667, 0.1704], ["Si", 0.8333, 0.5, 0.1704], ["Si", 0.0, 0.8333, 0.1704], ["Si", 0.0, 0.3333, 0.1704], ["C", 1.0, 0.5, 0.1845], ["C", 0.1667, 0.8333, 0.1845], ["C", 0.0, 0.0, 0.1845], ["C", 0.1667, 0.3333, 0.1845], ["C", 0.3333, 0.6667, 0.1845], ["C", 0.3333, 0.1667, 0.1845], ["C", 0.5, 0.5, 0.1845], ["C", 0.6667, 0.8333, 0.1845], ["C", 0.5, 1.0, 0.1845], ["C", 0.6667, 0.3333, 0.1845], ["C", 0.8333, 0.6667, 0.1845], ["C", 0.8333, 0.1667, 0.1845], ["Si", 1.0, 0.5, 0.2272], ["Si", 0.1667, 0.8333, 0.2272], ["Si", 0.0, 0.0, 0.2272], ["Si", 0.1667, 0.3333, 0.2272], ["Si", 0.3333, 0.6667, 0.2272], ["Si", 0.3333, 0.1667, 0.2272], ["Si", 0.5, 0.5, 0.2272], ["Si", 0.6667, 0.8333, 0.2272], ["Si", 0.5, 1.0, 0.2272], ["Si", 0.6667, 0.3333, 0.2272], ["Si", 0.8333, 0.6667, 0.2272], ["Si", 0.8333, 0.1667, 0.2272], ["C", 0.1667, 0.6667, 0.2414], ["C", 0.3333, 0.0, 0.2414], ["C", 0.1667, 0.1667, 0.2414], ["C", 0.3333, 0.5, 0.2414], ["C", 0.5, 0.8333, 0.2414], ["C", 0.5, 0.3333, 0.2414], ["C", 0.6667, 0.6667, 0.2414], ["C", 0.8333, 0.0, 0.2414], ["C", 0.6667, 0.1667, 0.2414], ["C", 0.8333, 0.5, 0.2414], ["C", 0.0, 0.8333, 0.2414], ["C", 0.0, 0.3333, 0.2414], ["H", 0.1667, 0.6667, 0.2656], ["H", 0.3333, 0.0, 0.2656], ["H", 0.1667, 0.1667, 0.2656], ["H", 0.3333, 0.5, 0.2656], ["H", 0.5, 0.8333, 0.2656], ["H", 0.5, 0.3333, 0.2656], ["H", 0.6667, 0.6667, 0.2656], ["H", 0.8333, 0.0, 0.2656], ["H", 0.6667, 0.1667, 0.2656], ["H", 0.8333, 0.5, 0.2656], ["H", 0.0, 0.8333, 0.2656], ["H", 0.0, 0.3333, 0.2656], ["Be", 0.3415, 0.018, 0.6682], ["O", 0.3506, 0.3586, 0.7987], ["Ta", 0.177, 0.1117, 0.9307], ["O", 0.0116, 0.5432, 0.7735], ["Ta", 0.4996, 0.3193, 0.6874], ["O", 0.8354, 0.3718, 0.8233], ["O", 0.0416, 0.3166, 0.8047], ["O", 0.0342, 0.9971, 0.8966], ["O", 0.8486, 0.3848, 0.9175], ["O", 0.1111, 0.5724, 0.8344], ["O", 0.0476, 0.23, 0.9131], ["O", 0.9882, 0.9918, 0.6539], ["Be", 0.0209, 0.6959, 0.769], ["O", 0.6195, 0.4421, 0.8146], ["O", 0.8699, 0.1556, 0.7594], ["Be", 0.7573, 0.2068, 0.8396], ["Ta", 0.325, 0.4914, 0.6834], ["Be", 0.2997, 0.4727, 0.7883], ["O", 0.3758, 0.6183, 0.8079], ["Be", 0.3058, 0.7933, 0.9513], ["O", 0.1755, 0.8795, 0.6553], ["O", 0.6284, 0.9703, 0.7145], ["O", 0.8861, 0.6276, 0.8484], ["O", 0.8765, 0.0137, 0.8106], ["O", 0.212, 0.4469, 0.759], ["Be", 0.5038, 0.9674, 0.931], ["O", 0.8599, 0.1603, 0.6551], ["Be", 0.2936, 0.9042, 0.8959], ["O", 0.624, 0.4293, 0.7149], ["O", 0.6488, 0.6088, 0.92], ["O", 0.3009, 0.8393, 0.8226], ["O", 0.6566, 0.8593, 0.7693], ["Be", 0.5743, 0.1368, 0.8881], ["Be", 0.9285, 0.9412, 0.7175], ["O", 0.1793, 0.8088, 0.9642], ["O", 0.752, 0.7876, 0.7121], ["Be", 0.0611, 0.8612, 0.899], ["O", 0.1483, 0.834, 0.8712], ["O", 0.0108, 0.5053, 0.9646], ["O", 0.3424, 0.1232, 0.7623], ["Be", 0.5931, 0.935, 0.7487], ["O", 0.484, 0.4784, 0.6564], ["O", 0.3726, 0.6806, 0.8625], ["O", 0.8842, 0.6711, 0.7485], ["Be", 0.0214, 0.9455, 0.7857], ["O", 0.4257, 0.016, 0.8749], ["O", 0.5703, 0.5961, 0.7741], ["Be", 0.2892, 0.1848, 0.7876], ["O", 0.3431, 0.3497, 0.7039], ["O", 0.0344, 0.8053, 0.7993], ["O", 0.4081, 0.1069, 0.7017], ["Be", 0.3233, 0.6604, 0.897], ["O", 0.1841, 0.3772, 0.9617], ["Be", 0.5183, 0.4602, 0.7934], ["O", 0.6648, 0.8136, 0.9631], ["O", 0.029, 0.0251, 0.9611], ["Be", 0.0165, 0.7549, 0.7222], ["O", 0.358, 0.668, 0.6538], ["Be", 0.1925, 0.6822, 0.7029], ["Ta", 0.9857, 0.1314, 0.8739], ["Be", 0.7594, 0.9091, 0.8341], ["O", 0.3397, 0.2776, 0.9084], ["O", 0.6241, 0.7589, 0.8275], ["O", 0.9759, 0.4868, 0.6573], ["O", 0.8086, 0.9713, 0.8663], ["Be", 0.8844, 0.1695, 0.7239], ["Ta", 0.7926, 0.541, 0.926], ["Be", 0.557, 0.7249, 0.7945], ["O", 0.4878, 0.5266, 0.9652], ["O", 0.6474, 0.2361, 0.8611], ["O", 0.3318, 0.8292, 0.7035], ["O", 0.6439, 0.3384, 0.6565], ["Be", 0.9932, 0.3864, 0.831], ["O", 0.9105, 0.9196, 0.7588], ["Be", 0.471, 0.6459, 0.8414], ["Ta", 0.3377, 0.9812, 0.7382], ["Ta", 0.7263, 0.4358, 0.8452], ["O", 0.317, 0.1695, 0.9631], ["O", 0.0251, 0.6341, 0.7019], ["O", 0.9456, 0.6988, 0.9112], ["Ta", 0.514, 0.845, 0.6847], ["O", 0.4706, 0.9578, 0.7599], ["O", 0.1839, 0.3584, 0.6541], ["Be", 0.9252, 0.0814, 0.6717], ["O", 0.4682, 0.9775, 0.6551], ["Be", 0.2919, 0.6677, 0.8319], ["O", 0.388, 0.5631, 0.9148], ["O", 0.6525, 0.856, 0.6549], ["Be", 0.0409, 0.1599, 0.8109], ["O", 0.6812, 0.3478, 0.9599], ["O", 0.47, 0.6671, 0.7032], ["O", 0.6234, 0.072, 0.8212], ["Be", 0.3163, 0.2933, 0.8341], ["O", 0.3468, 0.1595, 0.6531], ["O", 0.4297, 0.457, 0.8554], ["Ta", 0.4728, 0.4629, 0.8965], ["O", 0.3621, 0.8239, 0.9158], ["O", 0.0282, 0.8855, 0.7043], ["Be", 0.3515, 0.5375, 0.9511], ["Be", 0.8287, 0.007, 0.7763], ["O", 0.1421, 0.2045, 0.8453], ["O", 0.9313, 0.079, 0.7058], ["Be", 0.0262, 0.8755, 0.6696], ["Be", 0.0127, 0.4578, 0.6952], ["O", 0.371, 0.1634, 0.8251], ["Ta", 0.4408, 0.0346, 0.8324], ["O", 0.8398, 0.208, 0.9602], ["O", 0.2212, 0.9709, 0.9181], ["O", 0.4679, 0.9561, 0.964], ["Ta", 0.0284, 0.394, 0.9322], ["O", 0.1504, 0.5404, 0.9084], ["O", 0.1526, 0.8147, 0.7471], ["O", 0.7928, 0.6418, 0.964], ["O", 0.9148, 0.254, 0.8571], ["O", 0.9429, 0.3387, 0.7206], ["Be", 0.9458, 0.6037, 0.6714], ["Be", 0.6423, 0.6673, 0.9523], ["Ta", 0.742, 0.7258, 0.7494], ["O", 0.3291, 0.6636, 0.9653], ["O", 0.615, 0.1171, 0.9191], ["O", 0.126, 0.1041, 0.7914], ["O", 0.8893, 0.6942, 0.6558], ["Ta", 0.0182, 0.3784, 0.7638], ["Be", 0.7287, 0.2435, 0.9405], ["O", 0.1826, 0.5315, 0.6998], ["Ta", 0.0805, 0.7326, 0.8349], ["O", 0.6594, 0.4482, 0.8877]]}, "structure_after_r2scan": {"lattice_angstrom": [[9.228, 5.328, 0.0], [-9.228, 5.328, 0.0], [0.0, 0.0, 44.326]], "sites_fractional": [["Si", 0.9949, 0.4924, 0.6196], ["Si", 0.1687, 0.8393, 0.6181], ["Si", 0.9972, 0.9983, 0.6165], ["Si", 0.1676, 0.3351, 0.6174], ["Si", 0.3356, 0.6653, 0.6175], ["Si", 0.3338, 0.1655, 0.6163], ["Si", 0.4983, 0.4956, 0.6188], ["Si", 0.6647, 0.8359, 0.6186], ["Si", 0.4964, 0.9954, 0.6177], ["Si", 0.6617, 0.3316, 0.6194], ["Si", 0.841, 0.6689, 0.6189], ["Si", 0.8369, 0.165, 0.619], ["C", 0.1645, 0.6655, 0.6065], ["C", 0.3342, 0.9994, 0.6026], ["C", 0.1657, 0.1665, 0.6041], ["C", 0.3353, 0.4998, 0.6034], ["C", 0.4991, 0.8322, 0.6032], ["C", 0.4995, 0.3333, 0.6033], ["C", 0.6686, 0.6668, 0.607], ["C", 0.8312, 0.9979, 0.6033], ["C", 0.6667, 0.1654, 0.6062], ["C", 0.8315, 0.4977, 0.605], ["C", 0.0014, 0.8342, 0.6031], ["C", 0.0001, 0.333, 0.604], ["Si", 0.1659, 0.6663, 0.5623], ["Si", 0.3335, 0.9995, 0.5608], ["Si", 0.1664, 0.1667, 0.5614], ["Si", 0.3339, 0.4998, 0.5612], ["Si", 0.5, 0.8333, 0.5611], ["Si", 0.5001, 0.3336, 0.5612], ["Si", 0.6671, 0.6667, 0.5624], ["Si", 0.8325, 0.9994, 0.5613], ["Si", 0.6667, 0.1665, 0.5623], ["Si", 0.8328, 0.4993, 0.562], ["Si", 0.0002, 0.8334, 0.561], ["Si", 0.9998, 0.3335, 0.5616], ["C", 0.1667, 0.5, 0.5474], ["C", 0.3333, 0.8333, 0.5474], ["C", 0.1667, 1.0, 0.5474], ["C", 0.3333, 0.3333, 0.5474], ["C", 0.5, 0.6667, 0.5474], ["C", 0.5, 0.1667, 0.5474], ["C", 0.6667, 0.5, 0.5474], ["C", 0.8333, 0.8333, 0.5474], ["C", 0.6667, 1.0, 0.5474], ["C", 0.8333, 0.3333, 0.5474], ["C", 0.0, 0.6667, 0.5474], ["C", 0.0, 0.1667, 0.5474], ["Si", 0.1667, 0.5, 0.5046], ["Si", 0.3333, 0.8333, 0.5046], ["Si", 0.1667, 1.0, 0.5046], ["Si", 0.3333, 0.3333, 0.5046], ["Si", 0.5, 0.6667, 0.5046], ["Si", 0.5, 0.1667, 0.5046], ["Si", 0.6667, 0.5, 0.5046], ["Si", 0.8333, 0.8333, 0.5046], ["Si", 0.6667, 1.0, 0.5046], ["Si", 0.8333, 0.3333, 0.5046], ["Si", 0.0, 0.6667, 0.5046], ["Si", 0.0, 0.1667, 0.5046], ["C", 0.1667, 0.6667, 0.4904], ["C", 0.3333, 0.0, 0.4904], ["C", 0.1667, 0.1667, 0.4904], ["C", 0.3333, 0.5, 0.4904], ["C", 0.5, 0.8333, 0.4904], ["C", 0.5, 0.3333, 0.4904], ["C", 0.6667, 0.6667, 0.4904], ["C", 0.8333, 0.0, 0.4904], ["C", 0.6667, 0.1667, 0.4904], ["C", 0.8333, 0.5, 0.4904], ["C", 0.0, 0.8333, 0.4904], ["C", 0.0, 0.3333, 0.4904], ["Si", 0.1667, 0.6667, 0.4478], ["Si", 0.3333, 0.0, 0.4478], ["Si", 0.1667, 0.1667, 0.4478], ["Si", 0.3333, 0.5, 0.4478], ["Si", 0.5, 0.8333, 0.4478], ["Si", 0.5, 0.3333, 0.4478], ["Si", 0.6667, 0.6667, 0.4478], ["Si", 0.8333, 0.0, 0.4478], ["Si", 0.6667, 0.1667, 0.4478], ["Si", 0.8333, 0.5, 0.4478], ["Si", 0.0, 0.8333, 0.4478], ["Si", 0.0, 0.3333, 0.4478], ["C", 1.0, 0.5, 0.4338], ["C", 0.1667, 0.8333, 0.4338], ["C", 0.0, 0.0, 0.4338], ["C", 0.1667, 0.3333, 0.4338], ["C", 0.3333, 0.6667, 0.4338], ["C", 0.3333, 0.1667, 0.4338], ["C", 0.5, 0.5, 0.4338], ["C", 0.6667, 0.8333, 0.4338], ["C", 0.5, 1.0, 0.4338], ["C", 0.6667, 0.3333, 0.4338], ["C", 0.8333, 0.6667, 0.4338], ["C", 0.8333, 0.1667, 0.4338], ["Si", 1.0, 0.5, 0.391], ["Si", 0.1667, 0.8333, 0.391], ["Si", 0.0, 0.0, 0.391], ["Si", 0.1667, 0.3333, 0.391], ["Si", 0.3333, 0.6667, 0.391], ["Si", 0.3333, 0.1667, 0.391], ["Si", 0.5, 0.5, 0.391], ["Si", 0.6667, 0.8333, 0.391], ["Si", 0.5, 1.0, 0.391], ["Si", 0.6667, 0.3333, 0.391], ["Si", 0.8333, 0.6667, 0.391], ["Si", 0.8333, 0.1667, 0.391], ["C", 0.1667, 0.6667, 0.3768], ["C", 0.3333, 0.0, 0.3768], ["C", 0.1667, 0.1667, 0.3768], ["C", 0.3333, 0.5, 0.3768], ["C", 0.5, 0.8333, 0.3768], ["C", 0.5, 0.3333, 0.3768], ["C", 0.6667, 0.6667, 0.3768], ["C", 0.8333, 0.0, 0.3768], ["C", 0.6667, 0.1667, 0.3768], ["C", 0.8333, 0.5, 0.3768], ["C", 0.0, 0.8333, 0.3768], ["C", 0.0, 0.3333, 0.3768], ["H", 0.1667, 0.6667, 0.3527], ["H", 0.3333, 0.0, 0.3527], ["H", 0.1667, 0.1667, 0.3527], ["H", 0.3333, 0.5, 0.3527], ["H", 0.5, 0.8333, 0.3527], ["H", 0.5, 0.3333, 0.3527], ["H", 0.6667, 0.6667, 0.3527], ["H", 0.8333, 0.0, 0.3527], ["H", 0.6667, 0.1667, 0.3527], ["H", 0.8333, 0.5, 0.3527], ["H", 0.0, 0.8333, 0.3527], ["H", 0.0, 0.3333, 0.3527], ["Si", 0.0028, 0.5036, 0.0013], ["Si", 0.1675, 0.8295, 0.9996], ["Si", 0.0045, 0.0046, 0.998], ["Si", 0.1688, 0.3406, 0.0], ["Si", 0.3335, 0.6675, 0.003], ["Si", 0.3324, 0.1669, 0.9998], ["Si", 0.4986, 0.503, 0.002], ["Si", 0.6674, 0.8331, 0.9993], ["Si", 0.4947, 0.9934, 0.0003], ["Si", 0.6688, 0.3359, 0.9981], ["Si", 0.8303, 0.6644, 0.0018], ["Si", 0.8344, 0.1727, 0.9976], ["C", 0.1668, 0.6664, 0.0161], ["C", 0.3321, 0.0008, 0.0141], ["C", 0.1677, 0.1712, 0.0134], ["C", 0.3328, 0.5005, 0.0158], ["C", 0.5022, 0.8335, 0.0153], ["C", 0.5015, 0.3347, 0.0127], ["C", 0.6668, 0.6676, 0.0157], ["C", 0.8358, 0.0044, 0.0116], ["C", 0.6645, 0.1662, 0.0121], ["C", 0.8337, 0.4994, 0.0144], ["C", 0.0001, 0.8346, 0.0125], ["C", 0.0002, 0.3345, 0.0139], ["Si", 0.1665, 0.6665, 0.0576], ["Si", 0.3329, 0.0, 0.0566], ["Si", 0.1665, 0.1675, 0.0564], ["Si", 0.3328, 0.4997, 0.0577], ["Si", 0.5008, 0.8334, 0.0572], ["Si", 0.5006, 0.3332, 0.0563], ["Si", 0.6665, 0.667, 0.0574], ["Si", 0.8339, 0.0011, 0.0556], ["Si", 0.6661, 0.1664, 0.0559], ["Si", 0.8331, 0.4994, 0.0569], ["Si", 0.0002, 0.8339, 0.0561], ["Si", 0.0001, 0.3331, 0.0566], ["C", 0.1667, 0.5, 0.0709], ["C", 0.3333, 0.8333, 0.0709], ["C", 0.1667, 1.0, 0.0709], ["C", 0.3333, 0.3333, 0.0709], ["C", 0.5, 0.6667, 0.0709], ["C", 0.5, 0.1667, 0.0709], ["C", 0.6667, 0.5, 0.0709], ["C", 0.8333, 0.8333, 0.0709], ["C", 0.6667, 1.0, 0.0709], ["C", 0.8333, 0.3333, 0.0709], ["C", 0.0, 0.6667, 0.0709], ["C", 0.0, 0.1667, 0.0709], ["Si", 0.1667, 0.5, 0.1136], ["Si", 0.3333, 0.8333, 0.1136], ["Si", 0.1667, 1.0, 0.1136], ["Si", 0.3333, 0.3333, 0.1136], ["Si", 0.5, 0.6667, 0.1136], ["Si", 0.5, 0.1667, 0.1136], ["Si", 0.6667, 0.5, 0.1136], ["Si", 0.8333, 0.8333, 0.1136], ["Si", 0.6667, 1.0, 0.1136], ["Si", 0.8333, 0.3333, 0.1136], ["Si", 0.0, 0.6667, 0.1136], ["Si", 0.0, 0.1667, 0.1136], ["C", 0.1667, 0.6667, 0.1278], ["C", 0.3333, 0.0, 0.1278], ["C", 0.1667, 0.1667, 0.1278], ["C", 0.3333, 0.5, 0.1278], ["C", 0.5, 0.8333, 0.1278], ["C", 0.5, 0.3333, 0.1278], ["C", 0.6667, 0.6667, 0.1278], ["C", 0.8333, 0.0, 0.1278], ["C", 0.6667, 0.1667, 0.1278], ["C", 0.8333, 0.5, 0.1278], ["C", 0.0, 0.8333, 0.1278], ["C", 0.0, 0.3333, 0.1278], ["Si", 0.1667, 0.6667, 0.1704], ["Si", 0.3333, 0.0, 0.1704], ["Si", 0.1667, 0.1667, 0.1704], ["Si", 0.3333, 0.5, 0.1704], ["Si", 0.5, 0.8333, 0.1704], ["Si", 0.5, 0.3333, 0.1704], ["Si", 0.6667, 0.6667, 0.1704], ["Si", 0.8333, 0.0, 0.1704], ["Si", 0.6667, 0.1667, 0.1704], ["Si", 0.8333, 0.5, 0.1704], ["Si", 0.0, 0.8333, 0.1704], ["Si", 0.0, 0.3333, 0.1704], ["C", 1.0, 0.5, 0.1845], ["C", 0.1667, 0.8333, 0.1845], ["C", 0.0, 0.0, 0.1845], ["C", 0.1667, 0.3333, 0.1845], ["C", 0.3333, 0.6667, 0.1845], ["C", 0.3333, 0.1667, 0.1845], ["C", 0.5, 0.5, 0.1845], ["C", 0.6667, 0.8333, 0.1845], ["C", 0.5, 1.0, 0.1845], ["C", 0.6667, 0.3333, 0.1845], ["C", 0.8333, 0.6667, 0.1845], ["C", 0.8333, 0.1667, 0.1845], ["Si", 1.0, 0.5, 0.2272], ["Si", 0.1667, 0.8333, 0.2272], ["Si", 0.0, 0.0, 0.2272], ["Si", 0.1667, 0.3333, 0.2272], ["Si", 0.3333, 0.6667, 0.2272], ["Si", 0.3333, 0.1667, 0.2272], ["Si", 0.5, 0.5, 0.2272], ["Si", 0.6667, 0.8333, 0.2272], ["Si", 0.5, 1.0, 0.2272], ["Si", 0.6667, 0.3333, 0.2272], ["Si", 0.8333, 0.6667, 0.2272], ["Si", 0.8333, 0.1667, 0.2272], ["C", 0.1667, 0.6667, 0.2414], ["C", 0.3333, 0.0, 0.2414], ["C", 0.1667, 0.1667, 0.2414], ["C", 0.3333, 0.5, 0.2414], ["C", 0.5, 0.8333, 0.2414], ["C", 0.5, 0.3333, 0.2414], ["C", 0.6667, 0.6667, 0.2414], ["C", 0.8333, 0.0, 0.2414], ["C", 0.6667, 0.1667, 0.2414], ["C", 0.8333, 0.5, 0.2414], ["C", 0.0, 0.8333, 0.2414], ["C", 0.0, 0.3333, 0.2414], ["H", 0.1667, 0.6667, 0.2656], ["H", 0.3333, 0.0, 0.2656], ["H", 0.1667, 0.1667, 0.2656], ["H", 0.3333, 0.5, 0.2656], ["H", 0.5, 0.8333, 0.2656], ["H", 0.5, 0.3333, 0.2656], ["H", 0.6667, 0.6667, 0.2656], ["H", 0.8333, 0.0, 0.2656], ["H", 0.6667, 0.1667, 0.2656], ["H", 0.8333, 0.5, 0.2656], ["H", 0.0, 0.8333, 0.2656], ["H", 0.0, 0.3333, 0.2656], ["Be", 0.3385, 0.0119, 0.6669], ["O", 0.34, 0.3363, 0.7956], ["Ta", 0.1835, 0.1075, 0.9304], ["O", 0.0153, 0.5319, 0.7721], ["Ta", 0.497, 0.3089, 0.6867], ["O", 0.8316, 0.3631, 0.824], ["O", 0.0372, 0.3066, 0.8045], ["O", 0.0313, 0.9845, 0.897], ["O", 0.8518, 0.3751, 0.9175], ["O", 0.1082, 0.5538, 0.8355], ["O", 0.0385, 0.2201, 0.9135], ["O", 0.9851, 0.9852, 0.6537], ["Be", 0.0202, 0.6832, 0.7693], ["O", 0.5995, 0.4119, 0.819], ["O", 0.8621, 0.1372, 0.7594], ["Be", 0.7581, 0.1994, 0.8401], ["Ta", 0.3219, 0.4837, 0.6833], ["Be", 0.2887, 0.4545, 0.7876], ["O", 0.3625, 0.6024, 0.8046], ["Be", 0.306, 0.7919, 0.9521], ["O", 0.1738, 0.8748, 0.6551], ["O", 0.6148, 0.9594, 0.7161], ["O", 0.8846, 0.6159, 0.8495], ["O", 0.8623, 0.0173, 0.8135], ["O", 0.1993, 0.412, 0.7573], ["Be", 0.5078, 0.9591, 0.9321], ["O", 0.8601, 0.1598, 0.6547], ["Be", 0.2979, 0.8951, 0.8961], ["O", 0.6203, 0.4024, 0.7156], ["O", 0.6632, 0.6108, 0.9213], ["O", 0.2985, 0.8147, 0.8226], ["O", 0.6408, 0.8479, 0.7707], ["Be", 0.5763, 0.1222, 0.8886], ["Be", 0.8977, 0.9106, 0.7096], ["O", 0.1793, 0.8087, 0.9643], ["O", 0.7417, 0.775, 0.7156], ["Be", 0.0652, 0.8532, 0.9], ["O", 0.1508, 0.8206, 0.8722], ["O", 0.0042, 0.5043, 0.9642], ["O", 0.3096, 0.115, 0.7545], ["Be", 0.5805, 0.9272, 0.7507], ["O", 0.4812, 0.4737, 0.6564], ["O", 0.3676, 0.6759, 0.8635], ["O", 0.8794, 0.6604, 0.7502], ["Be", 0.0276, 0.9285, 0.7886], ["O", 0.4312, 0.9981, 0.8747], ["O", 0.5767, 0.585, 0.7789], ["Be", 0.2605, 0.1946, 0.7747], ["O", 0.3426, 0.343, 0.7036], ["O", 0.0399, 0.7917, 0.8006], ["O", 0.4049, 0.0947, 0.7], ["Be", 0.3231, 0.654, 0.8983], ["O", 0.1828, 0.3761, 0.9622], ["Be", 0.5085, 0.441, 0.7969], ["O", 0.6665, 0.8122, 0.9633], ["O", 0.0331, 0.0232, 0.961], ["Be", 0.0051, 0.7415, 0.7224], ["O", 0.3553, 0.6627, 0.6542], ["Be", 0.1818, 0.6677, 0.7033], ["Ta", 0.9718, 0.113, 0.8758], ["Be", 0.7422, 0.9159, 0.836], ["O", 0.3319, 0.2753, 0.9074], ["O", 0.6122, 0.7666, 0.8286], ["O", 0.972, 0.4782, 0.6572], ["O", 0.7875, 0.9616, 0.8697], ["Be", 0.871, 0.1493, 0.7239], ["Ta", 0.8018, 0.5348, 0.9283], ["Be", 0.5383, 0.7092, 0.7968], ["O", 0.4914, 0.5248, 0.9652], ["O", 0.6522, 0.2254, 0.8627], ["O", 0.322, 0.816, 0.704], ["O", 0.6434, 0.3346, 0.6561], ["Be", 0.989, 0.3755, 0.8314], ["O", 0.8973, 0.8984, 0.7682], ["Be", 0.4953, 0.6628, 0.8507], ["Ta", 0.3286, 0.9697, 0.7365], ["Ta", 0.7221, 0.4225, 0.8479], ["O", 0.3216, 0.1682, 0.9628], ["O", 0.0163, 0.6228, 0.7021], ["O", 0.9542, 0.6924, 0.9128], ["Ta", 0.5088, 0.8378, 0.6848], ["O", 0.4618, 0.962, 0.7615], ["O", 0.1802, 0.3526, 0.654], ["Be", 0.9221, 0.0771, 0.6704], ["O", 0.4645, 0.9704, 0.6549], ["Be", 0.292, 0.6483, 0.8313], ["O", 0.3976, 0.5692, 0.9163], ["O", 0.651, 0.8528, 0.6555], ["Be", 0.0211, 0.15, 0.8133], ["O", 0.6848, 0.3454, 0.9602], ["O", 0.4649, 0.6601, 0.7033], ["O", 0.6293, 0.0601, 0.8223], ["Be", 0.2465, 0.1802, 0.8233], ["O", 0.3448, 0.1546, 0.6526], ["O", 0.4895, 0.5185, 0.8614], ["Ta", 0.4862, 0.4674, 0.9001], ["O", 0.3638, 0.8173, 0.9168], ["O", 0.0124, 0.8677, 0.7033], ["Be", 0.3586, 0.5423, 0.9517], ["Be", 0.8151, 0.992, 0.7792], ["O", 0.1206, 0.1707, 0.8454], ["O", 0.9137, 0.0588, 0.7044], ["Be", 0.0228, 0.8642, 0.6684], ["Be", 0.0056, 0.4375, 0.6937], ["O", 0.3552, 0.1197, 0.8256], ["Ta", 0.4399, 0.008, 0.8322], ["O", 0.8415, 0.2045, 0.9608], ["O", 0.2288, 0.9685, 0.9173], ["O", 0.4668, 0.9528, 0.9646], ["Ta", 0.0307, 0.388, 0.933], ["O", 0.1537, 0.5338, 0.9091], ["O", 0.1446, 0.805, 0.7466], ["O", 0.7968, 0.6409, 0.9651], ["O", 0.9165, 0.2448, 0.8568], ["O", 0.9334, 0.3193, 0.7196], ["Be", 0.9377, 0.5917, 0.6716], ["Be", 0.6526, 0.6681, 0.9534], ["Ta", 0.7401, 0.7189, 0.7539], ["O", 0.3291, 0.6622, 0.9658], ["O", 0.6175, 0.1078, 0.9198], ["O", 0.1256, 0.095, 0.7947], ["O", 0.8884, 0.6877, 0.6554], ["Ta", 0.0094, 0.3601, 0.763], ["Be", 0.7314, 0.2374, 0.9406], ["O", 0.1751, 0.5193, 0.6998], ["Ta", 0.0797, 0.7143, 0.8366], ["O", 0.6647, 0.4349, 0.8914]]}, "definitions": "The barrier for holes is the channel's valence edge less the insulator's, and that for electrons is the insulator's conduction edge less the channel's. By our own rule, the glass's valence edge passes over one filled level for every 20 anions, which in oxides usually puts it 0.2 to 0.7 eV under the highest, and with nitrogen can put it further. Its conduction edge passes over up to as many empty levels that are spread over fewer than ten atoms.", "run_times": ["r²SCAN and HSE06 on the channel's crystal (8 atoms): 8 s on 16 vCPUs (Intel Xeon).", "melt, quench and vibrations of the glass with PET-MAD, 6 runs (130 atoms): 1,464 to 1,588 s each on 4 vCPUs (Intel Xeon).", "r²SCAN relaxation of the glass in the DFT code, 6 runs (130 atoms): 190 to 604 s each on 16 vCPUs (AMD EPYC, Intel Xeon).", "levels of the glass in the DFT code, once with HSE06 and twice with dielectric-dependent PBE0, 6 runs (130 atoms): 199 to 455 s each on 16 vCPUs (AMD EPYC, Intel Xeon).", "melt and quench of the insulator on the channel with PET-MAD, 10 runs (295 atoms): 1,295 to 3,525 s each on 16 vCPUs (AMD EPYC, Intel Xeon).", "r²SCAN relaxation of the stack in the DFT code, 10 runs (391 atoms): 182 to 538 s each on 16 vCPUs (AMD EPYC, Intel Xeon)."]}